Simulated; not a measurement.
{"formula": "CaNiCu", "space_group": "Cm", "property": "relaxed structure and formation energy", "method": {"name": "r²SCAN", "program": "dft", "known_error": "On alloys and other crystals with few anions or none in our tests, it missed measured formation enthalpies by 0.05 eV per atom and volumes by 1.5% on average. Its competing phases and elements may have used any of our builds. Put on one zero, their energies agreed within 0.13 meV per atom in nine of ten, but about one magnetic run in fifty ended in another state."}, "notes": ["A learned potential took the relaxation's first steps, and DFT finished it. No distortion of lower symmetry was looked for, except any that an order of spins or orbitals brings, so the crystal may be unstable against one.", "The hull is built from a list of measured and predicted phases of these elements, in the same method. Most of those were relaxed by a learned potential and then loosely by DFT, which in a few left the potential's cell as it was.", "In our tests the cohesive energies of 22 transition metals missed by 0.4 eV per atom on average, and a compound carries its elements' errors in proportion.", "The states at the Fermi level are averaged over about 0.1 eV.", "A label such as Ca1 counts that element's sites, in the structure's order.", "The formation energy is relative to fcc Ca, ferromagnetic fcc Ni and fcc Cu."], "values": {"formation_energy_eV_per_atom": -0.063, "energy_above_hull_meV_per_atom": 53, "cohesive_energy_eV_per_atom": 3.61, "band_gap_eV": 0.0, "states_at_fermi_level_per_eV_per_atom": 0.51, "unenhanced_sommerfeld_coefficient_mJ_per_K2_per_mol_of_atoms": 1.2, "density_g_per_cm3": 4.93, "volume_Å3_per_atom": 18.23, "magnetic_order": "none", "dimensions_of_bonding": 3, "is_polar": true, "nearest_neighbours_Å": {"Ni–Ni": 2.35, "Ni–Cu": 2.38, "Cu–Cu": 2.41, "Ca–Ni": 2.91, "Ca–Cu": 2.93}, "neighbours": {"Ca1": "4 Cu (1 at 2.93, 2 at 3.05 and 1 at 3.09 Å), 6 Ni (3 at 2.98, 1 at 3.03 and 2 at 3.19 Å) and 4 Ca (1 at 3.38, 2 at 3.59 and 1 at 3.63 Å)", "Ca2": "4 Ni (1 at 2.91, 2 at 2.95 and 1 at 2.98 Å), 6 Cu at 2.95 to 3.22 Å and 4 Ca (1 at 3.38, 2 at 3.59 and 1 at 3.63 Å)", "Ni1": "2 Ni at 2.35 Å, 3 Cu (2 at 2.38 and 1 at 2.49 Å) and 5 Ca at 2.91 to 3.19 Å", "Ni2": "2 Ni at 2.35 Å, 2 Cu at 2.42 and 2.47 Å and 5 Ca (2 at 2.95 and 3 at 2.98 Å)", "Cu1": "2 Cu at 2.41 Å, 2 Ni at 2.47 and 2.49 Å and 5 Ca (2 at 2.95, 1 at 3.01 and 2 at 3.05 Å)", "Cu2": "3 Ni (2 at 2.38 and 1 at 2.42 Å), 2 Cu at 2.41 Å and 5 Ca at 2.93 to 3.22 Å"}, "lowest_mixture_of_other_formulas": [{"formula": "CaNi2", "space_group": "Fd-3m", "share_of_atoms": 0.5, "formation_energy_eV_per_atom": -0.121, "structure_is_from": "the Materials Project"}, {"formula": "CaCu5", "space_group": "P6/mmm", "share_of_atoms": 0.25, "formation_energy_eV_per_atom": -0.115, "structure_is_from": "the Materials Project"}, {"formula": "CaCu", "space_group": "P2_1/m", "share_of_atoms": 0.25, "formation_energy_eV_per_atom": -0.108, "structure_is_from": "the Materials Project"}], "energy_above_that_mixture_meV_per_atom": 53}, "structure": {"cell": {"a": 10.328, "b": 4.039, "c": 5.593, "beta": 110.31}, "sites": [["Ca", "2a", 0, 0, 0], ["Ca", "2a", 0.2176, 0, 0.6113], ["Ni", "2a", 0.3128, 0, 0.1786], ["Ni", "2a", 0.71, 0, 0.991], ["Cu", "2a", 0.506, 0, 0.5954], ["Cu", "2a", 0.8856, 0, 0.4108]], "relaxed_in": "r²SCAN", "before_relaxation": {"source": "a calculated one from the Alexandria database", "space_group": "Cm", "cell": {"a": 10.446, "b": 4.07, "c": 5.591, "beta": 109.09}, "sites": [["Ca", "2a", 0, 0, 0], ["Ca", "2a", 0.219, 0, 0.6099], ["Ni", "2a", 0.3137, 0, 0.1744], ["Ni", "2a", 0.7087, 0, 0.9878], ["Cu", "2a", 0.5077, 0, 0.592], ["Cu", "2a", 0.884, 0, 0.4109]]}}, "notes_on_the_results": {"notes": ["Another structure of this formula, one from OQMD in space group Imma, lies 46 meV per atom below the crystal. That structure has a formation energy of −0.109 eV per atom and 15.8 Å³ per atom, and is listed with 6 atoms in its primitive cell. On its own mesh of k-points, that structure's gap is zero in r²SCAN.", "No lower state came from starting with parallel or opposed spins. The first, coarse run had moments, which died in the relaxation."]}, "run_times": {"relaxation_and_ground_state": ["The learned potential PET-OMat, first guess at the structure, which DFT may not use (6 atoms): 10 s on 4 vCPUs (AMD EPYC).", "r²SCAN single point, 11 runs (6 atoms): from 14 s (300 k-points, light settings) to 37 s (300 k-points, spin-polarised, light settings) on 4 vCPUs, summing to 4.4 min.", "r²SCAN single point, 4 runs (12 atoms, spin-polarised, light settings): from 27 s (150 k-points) to 46 s (192 k-points) on 16 vCPUs (Intel Xeon), summing to 2.5 min.", "r²SCAN relaxation, 3 runs (6 atoms): from 29 s (784 k-points, 4 steps) to 55 s (360 k-points, spin-polarised, 5 steps) on 16 vCPUs (Intel Xeon), summing to 2.2 min.", "r²SCAN single point with band energies (6 atoms, 420 k-points, bands at 596 k-points): 23 s on 16 vCPUs (Intel Xeon).", "Together these used 99 vCPU-minutes."]}}